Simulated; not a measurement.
{"formula": "CuGePSe", "space_group": "R3m", "property": "orbital make-up of the electronic states", "method": {"name": "r²SCAN, with Löwdin's projections of the states", "program": "our DFT code", "known_error": "In our tests on 61 crystals, our DFT code and VASP agreed within 0.05 eV on a centre and 1 point on a share nine times in ten, but another choice of orbitals often changes a share by 10 to 60% of itself, and typically moves a centre by 0.1 eV, or by 0.3 for an early metal's d and 0.7 for a metal's p."}, "notes": ["Our DFT code projects the states on free atoms' orbitals, made orthogonal by Löwdin's method, and our own script averages over energy, so counts and shares are approximate.", "A shell's centre is the mean energy of the middle 80% of its filled states, over all its element's atoms, and its marks are the means around their 10% and 90% points. Its count includes its share of the bonds, so a formally empty shell has one too.", "Energies are from the Fermi level, and states are counted down to −12 eV, or −17 for Ge 4s, Ge 4p, P 3p and Se 4p. A shell may have gaps between its marks, so its centre is a mean and needn't be a level. Weight in a distant band can pull a mark far out, and the centre too.", "Densities of states are of both spins, and are converged to about 5%, except beside narrow peaks and in dips. Those at the Fermi level are averaged over about 0.1 eV, so beside a steep edge they take in its tail.", "The rest of the states lies in shells that aren't named, such as most elements' outer s, or in no orbital, as between the atoms. Most metals' empty p shells aren't projected on, so their neighbours' counts and shares take in part of that weight.", "These states are calculated without spin–orbit coupling, which would split Se 4p.", "The remaining notes are on the crystal's structure and ground state.", "r²SCAN puts Cu's and Ag's filled d levels too high, so such a compound's gap is typically 0.6 to 1.1 eV too narrow, and can close."], "structure": {"cell": {"a": 3.845, "c": 19.057}, "sites": [["Cu", "3a", 0, 0, 0], ["Ge", "3a", 0, 0, 0.4991], ["P", "3a", 0, 0, 0.1153], ["Se", "3a", 0, 0, 0.6228]], "relaxed_in": "r²SCAN", "starting_structure": "a calculated one from the Materials Project"}, "values": {"filled_shells": {"Cu 3d": {"electrons_per_atom": 9.7, "centre_eV": -2.84, "lower_mark_eV": -4.4, "upper_mark_eV": -1.5}, "Ge 4s": {"electrons_per_atom": 1.4, "centre_eV": -10.3, "lower_mark_eV": -14.5, "upper_mark_eV": -5.4}, "Ge 4p": {"electrons_per_atom": 2.3, "centre_eV": null, "lower_mark_eV": null, "upper_mark_eV": -2.5}, "P 3p": {"electrons_per_atom": 3.6, "centre_eV": -4.61, "lower_mark_eV": null, "upper_mark_eV": -1.8}, "Se 4p": {"electrons_per_atom": 4.7, "centre_eV": -3.98, "lower_mark_eV": -6.5, "upper_mark_eV": -1.0}}, "states_at_the_fermi_level_per_eV_per_atom": 0.12, "mean_states_per_eV_per_atom_in_ranges_from_the_fermi_level": {"−1.5 to 0 eV": 0.39, "−0.3 to 0 eV": 0.14, "0 to 0.3 eV": 0.12, "0 to 1.5 eV": 0.31}, "shares_at_the_fermi_level_percent": {"Se 4p": 32, "Cu 3d": 20, "P 3p": 17, "Ge 4s": 12, "Ge 4p": 8, "the rest": 11}, "states_at_the_fermi_level_per_eV_per_atom_of_its_element": {"Cu 3d": 0.098, "Ge 4s": 0.055, "Ge 4p": 0.038, "P 3p": 0.082, "Se 4p": 0.15}}, "ground_state": {"method": "r²SCAN", "program": "our DFT code", "energy_above_hull_meV_per_atom": 24, "magnetic_order": "none"}, "notes_on_the_results": {"notes": ["Part of Ge 4p lies far down, among the s bands, which pull its lower mark down to −12.9 eV, and can pull its centre too, which comes out at −5.92 eV, so neither is given as a value.", "Part of P 3p lies far down, among the s bands, which pull its lower mark down to −8.4 eV, so that isn't given as a value.", "Within 1.5 eV of the Fermi level the density of states, per eV and atom and averaged over about 0.1 eV, is highest (0.78) at the lower end of that range. Within 1.5 eV of the Fermi level it is lowest (0.11) at +0.05 eV."]}, "run_times": {"this_property": ["Our DFT code, r²SCAN single point with density of states (4 atoms, 11×11×11 k-mesh, 20×20×20 k-mesh for the density of states): 14 s on 16 vCPUs (AMD EPYC)."]}}